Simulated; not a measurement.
{"formula": "PuCl2F", "space_group": "R3m", "property": "band gap", "method": {"name": "HSE06, without phonons or spin–orbit coupling", "program": "dft", "known_error": "We have no test on such magnets, and in our tests on four magnetic dioxides of actinides HSE06 missed the measured gap by 0.3 eV on average."}, "notes": ["HSE06 with spin–orbit coupling isn't set up here for magnets.", "Spin–orbit coupling, which is left out, splits a partly filled f shell, and may change this gap markedly.", "The remaining notes are on the crystal's structure and ground state.", "A partly filled 5f shell has several states in r²SCAN, and a calculation can end in one that is up to 0.1 eV per atom above the lowest, with another gap and another ranking of the magnetic orders.", "r²SCAN puts the filled 5f levels of plutonium too high and the empty ones too low, so the real gap may be much wider than r²SCAN's, as it was by 1.5 to 2 eV in our tests of three dioxides.", "r²SCAN+rVV10 can choose the wrong magnetic order, or give one to a crystal that really has none."], "caution": "The crystal's structure or ground state is in some doubt; see the notes after the results.", "structure": {"cell": {"a": 4.078, "c": 18.946}, "sites": [["Pu", "3a", 0, 0, 0], ["Cl", "3a", 0, 0, 0.24], ["Cl", "3a", 0, 0, 0.4249], ["F", "3a", 0, 0, 0.665]], "relaxed_in": "r²SCAN+rVV10", "starting_structure": "a calculated one from the Alexandria database"}, "values": {"band_gap_eV": 3.38, "gap_type": null, "least_direct_gap_eV": null, "band_gap_with_spin_orbit_eV": null}, "ground_state": {"method": "r²SCAN+rVV10", "program": "dft", "energy_above_hull_meV_per_atom": 43, "band_gap_eV": 0.66, "band_gap_with_spin_orbit_eV": null, "magnetic_order": "ferromagnetic", "kind_of_order_is_decided_in_this_method": false}, "notes_on_the_results": {"notes": ["Whether the gap is direct is left open, since the calculated cell, of 8 atoms, is nearly 2 copies of a smaller one, whose bands it folds together.", "The remaining notes are on the crystal's structure and ground state.", "The ground state's moments on plutonium are the spins alone, without the orbital moments that spin–orbit coupling brings. The real moments on plutonium, and their order, may be quite different, or they may vanish.", "The magnetic order is undecided, since an order that lay near or below parallel spins in rougher runs has no final run on this structure.", "A distortion to a lower symmetry strains the crystal by up to 0.3% and shifts atoms by up to 0.01 Å, which is averaged out in the structure that is given.", "The bands, in both functionals, are those of the cell of 8 atoms that gives the energy. It is made of copies or near copies of a smaller one, of 4 atoms, but a fresh r²SCAN+rVV10 run in that ended 5.8 meV per atom higher, with a gap of 0.53 eV on its own k-mesh. Such a difference can come from another state of the electrons, from a slight distortion that is lost, or from the k-mesh.", "A further r²SCAN+rVV10 start on the same structure and k-points, with the DFT code's light search for a lower state, ended at the same energy. That search tries few states, and is no full test of this one's stability, so there may be a lower one, with other bands.", "The r²SCAN+rVV10 runs with spin–orbit coupling give no gap here, since they weren't set up from these bands."]}, "run_times": {"this_property": ["HSE06 single point with band energies, 2 runs (8 atoms, 45 k-points, bands at 5 k-points, spin-polarised): 9.9 to 14 min each on 16 vCPUs (Intel Xeon).", "PBEsol+U single point, 2 runs (8 atoms, 16 k-points, spin-polarised): 19 to 57 s each on 16 vCPUs (Intel Xeon).", "PBEsol+U search for the lowest filling of the orbitals (8 atoms, 16 k-points, spin-polarised, light settings): 51 s on 16 vCPUs (Intel Xeon).", "Together these used 7.0 vCPU-hours."]}}